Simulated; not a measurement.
{"formula": "Cs2Ag2TiS4", "space_group": "P4_2/mcm", "property": "the band gap in the modified Becke–Johnson potential, a semilocal stand-in for a hybrid", "method": {"name": "the mBJ potential, starting from the crystal as relaxed in r²SCAN+rVV10", "program": "VASP 6.6.1", "run_in": "mBJ", "in_general": "Tran and Blaha's potential (2009) is made for gaps. It is self-consistent on the ground state's structure and magnetic order, without spin–orbit coupling. In our tests against measured gaps, it erred by 0.2 eV without bias for 29 common s–p semiconductors, where r²SCAN was 0.55 too low. mBJ averaged 0.7 too low for wide-gap insulators, 0.4 for empty d shells and 1.3 for copper(I). Open d shells can be far off. VASP gives the potential and its levels, and our own scripts find the band edges.", "caveats": ["The authors of mBJ fitted its two parameters to the measured band gaps of 23 solids, and this crystal may have been among them."]}, "values": {"band_gap_in_mBJ_in_eV": 1.9, "excess_of_the_least_direct_gap_over_the_band_gap_in_mBJ_in_eV": 0.12}, "structure": {"cell": {"a": 6.005, "c": 13.597}, "sites": [["Cs", "4i", 0.2714, 0.2714, 0], ["Ag", "4e", 0, 0.5, 0.25], ["Ti", "2b", 0, 0, 0.25], ["S", "8o", 0.2158, 0.2158, 0.3513]], "relaxed_in": "r²SCAN+rVV10", "starting_structure": "a measured one from the Crystallography Open Database"}, "notes_on_the_results": {"notes": ["Band gap in mBJ, by VASP, on the structure that r²SCAN+rVV10 gave: 1.90 eV, indirect, from M to Γ. The least direct gap is 2.03 eV, at M.", "The potential's strength c, which follows from the cell's mean of |∇ρ|/ρ, is 1.28. Becke and Johnson's own potential has c = 1.", "Band gap in r²SCAN+rVV10 itself, by our DFT code in the ground state: 1.75 eV, indirect, from M to Γ."]}, "run_times": {"this_calculation": ["VASP, mBJ ground state and band-edge search (18 atoms, 18 k-points): 7.1 min on 16 vCPUs (AMD EPYC)."]}}